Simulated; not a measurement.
{"formula": "Bi2MgTiO6", "space_group": "P1", "property": "band gap under pressure", "method": {"name": "r²SCAN, from cells of slightly less and more volume with the shape and atoms relaxed, at 0 K", "program": "dft", "known_error": "In our tests of r²SCAN on nine mostly stiff crystals without moments, the gap's dE/d ln V was on average 1.0 eV from the measured one and its dE/dP 7 meV per GPa, though a soft crystal's error per GPa can be many times that."}, "notes": ["The slopes leave out spin–orbit coupling, which can change them.", "The remaining notes are on the crystal's structure and ground state.", "With spin–orbit coupling a gap in r²SCAN is usually too narrow, so it needn't be nearer the real one than the gap without."], "values": {"gap_slope_with_pressure_meV_per_GPa": -56.5, "gap_slope_with_log_volume_eV": 2.77, "least_direct_gap_slope_with_log_volume_eV": 1.46, "hydrostatic_bulk_modulus_GPa": 49.0}, "structure": {"cell": {"a": 5.42, "b": 5.426, "c": 5.935, "alpha": 62.75, "beta": 64.53, "gamma": 88.65}, "sites": [["Bi", "1a", 0, 0, 0], ["Bi", "1a", 0.4697, 0.5579, -0.0047], ["Mg", "1a", 0.3232, 0.8434, 0.4232], ["Ti", "1a", 0.8179, 0.3208, 0.409], ["O", "1a", 0.1292, 0.644, 0.3057], ["O", "1a", 0.144, 0.1694, 0.2811], ["O", "1a", 0.1557, 0.6868, 0.8373], ["O", "1a", 0.6428, 0.646, 0.3012], ["O", "1a", 0.6451, 0.1497, 0.2929], ["O", "1a", 0.6525, 0.1139, 0.7907]], "relaxed_in": "r²SCAN", "starting_structure": "a calculated one from the Alexandria database"}, "ground_state": {"method": "r²SCAN", "program": "dft", "energy_above_hull_meV_per_atom": 25, "band_gap_eV": 2.72, "band_gap_with_spin_orbit_eV": 2.44, "magnetic_order": "none"}, "notes_on_the_results": {"notes": ["With 2% less and more volume (steps of 0.02 in ln V), and the shape and atoms relaxed, the pressure changes by +0.99 and −0.97 GPa, which is a bulk modulus of 49.0 GPa. Each 1% of volume changes a by 0.08%, b by 0.07% and c by 0.39%, and the angles too.", "The r²SCAN gap changes by −58 meV when squeezed and by +53 meV when stretched, so dE/d ln V is 2.77 eV and dE/dP is −56.5 meV per GPa.", "The least direct gap changes by −30 meV when squeezed and by +28 meV when stretched, so its dE/d ln V is 1.46 eV and its dE/dP is −29.8 meV per GPa.", "The remaining notes are on the crystal's structure and ground state.", "Another structure of this formula, one from the Materials Project in space group R3, lies 11 meV per atom below the crystal.", "Without spin–orbit coupling, a wide gap in r²SCAN of an oxide of Bi is typically within about 10% of the measured edge of absorption."]}, "run_times": {"this_property": ["r²SCAN relaxation in a fixed cell, 11 runs (10 atoms, 294 k-points): from 21 s (5 steps) to 64 s (6 steps) on 16 vCPUs, summing to 6.2 min.", "r²SCAN single point with band energies, 3 runs (10 atoms): from 6 s (72 k-points, bands at 125 k-points) to 10 s (72 k-points, bands at 145 k-points) on 16 vCPUs (AMD EPYC), summing to 24 s.", "Together these used 1.8 vCPU-hours."]}}